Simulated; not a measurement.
{"formula": "Sr4OF6", "space_group": "P4_2/nmc", "property": "orbital make-up of the electronic states", "method": {"name": "r²SCAN, with Löwdin's projections of the states", "program": "our DFT code", "known_error": "In our tests on 61 crystals, our DFT code and VASP agreed within 0.05 eV on a centre and 1 point on a share nine times in ten, but another choice of orbitals often changes a share by 10 to 60% of itself, and typically moves a centre by 0.1 eV, or by 0.3 for an early metal's d and 0.7 for a metal's p."}, "notes": ["Our DFT code projects the states on free atoms' orbitals, made orthogonal by Löwdin's method, and our own script averages over energy, so counts and shares are approximate.", "A shell's centre is the mean energy of the middle 80% of its filled states, over all its element's atoms, and its marks are the means around their 10% and 90% points. Its count includes its share of the bonds, so a formally empty shell has one too.", "What a shell has below the lowest energy that is counted, as in the 2s bands of N, O and F, is left out, so its count can be short.", "Energies are from the valence-band top, and states are counted down to −12 eV. A shell may have gaps between its marks, so its centre is a mean and needn't be a level. Weight in a distant band can pull a mark far out, and the centre too.", "The shares of the highest filled and the lowest empty state are means over any states that are degenerate with them. Those within 0.3 eV can differ, since a flatter band nearby can outweigh that state.", "The empty d shell of Sr is projected on for the shares, and not for the counts.", "The d shell of Sr is wide enough to take in part of the neighbours' states, so its weight in the filled states can be too high.", "The remaining notes are on the crystal's structure and ground state.", "The gap of a halide in r²SCAN is typically 25 to 35% too narrow, by our tests."], "caution": "Some of these results are doubtful; see the notes after them.", "values": {"filled_shells": {"O 2p": {"electrons_per_atom": 5.4, "centre_eV": -0.06, "lower_mark_eV": -0.1, "upper_mark_eV": 0.0}, "F 2p": {"electrons_per_atom": 5.8, "centre_eV": -3.42, "lower_mark_eV": -4.0, "upper_mark_eV": -2.9}}, "shares_within_0.3_eV_of_the_valence_band_top_percent": {"O 2p": 81, "Sr 4d": 12, "F 2p": 2, "the rest": 5}, "shares_within_0.3_eV_of_the_conduction_band_bottom_percent": {"Sr 4d": 9, "F 2p": 2, "the rest": 89}, "shares_of_the_highest_filled_state_percent": {"O 2p": 81, "Sr 4d": 12, "F 2p": 4, "the rest": 4}, "shares_of_the_lowest_empty_state_percent": {"Sr 4d": 7, "F 2p": 1, "the rest": 92}}, "structure": {"origin_choice": 2, "cell": {"a": 8.14, "c": 5.828}, "sites": [["Sr", "8g", 0.25, 0.0051, 0.046], ["O", "2a", 0.75, 0.25, 0.75], ["F", "4d", 0.25, 0.25, 0.2927], ["F", "8f", 0.5306, 0.4694, 0.25]], "relaxed_in": "r²SCAN", "starting_structure": "a calculated one from the Open Quantum Materials Database"}, "ground_state": {"method": "r²SCAN", "program": "our DFT code", "energy_above_hull_meV_per_atom": 36, "magnetic_order": "none"}, "notes_on_the_results": {"notes": ["The rest of the states lies in shells that aren't named, such as most elements' outer s, or in no orbital, as between the atoms. At the conduction-band bottom it is so large that the named shells are a poor description. Most metals' empty p shells aren't projected on, so their neighbours' counts and shares take in part of that weight."]}, "run_times": {"this_property": ["Our DFT code, r²SCAN single point with density of states, 2 runs (22 atoms, 45 k-points, 490-point k-mesh for the density of states): 22 to 29 s each on 16 vCPUs (AMD EPYC).", "Of these, the runs added for the analysis of the shells (methods run: r²SCAN) used 5.9 vCPU-minutes.", "Of these, the runs added for the analysis of the band edges (methods run: r²SCAN) used 7.7 vCPU-minutes.", "A calculation may also rest on runs that weren't added for it."]}}